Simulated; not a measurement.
{"formula": "As5Se8", "space_group": "F-43m", "property": "vacancy", "of": {"defect": "Se vacancy", "charge": 0}, "method": {"name": "r²SCAN+rVV10 supercell, relaxed in a fixed cell", "program": "dft", "known_error": "In 25 pure metals the vacancy's energy was 0.3 eV from the measured one on average and up to 1.1 eV off; no alloy or metallic compound was checked, and of magnetic compounds only two oxides, whose O vacancies were 0.3 and 0.9 eV too high."}, "notes": ["An element's sites are numbered in the order in which the structure lists them."], "caution": "Some of these results are doubtful; see the notes after them.", "structure": {"cell": {"a": 11.023}, "sites": [["As", "4a", 0, 0, 0], ["As", "16e", 0.3859, 0.3859, 0.3859], ["Se", "16e", 0.1272, 0.1272, 0.1272], ["Se", "16e", 0.619, 0.619, 0.619]], "relaxed_in": "r²SCAN+rVV10", "starting_structure": "a calculated one from the Alexandria database"}, "values": {"formation_energy_with_its_atom_put_in_its_element_eV": null, "element_as": null, "change_of_net_moment_muB": null}, "ground_state": {"method": "r²SCAN+rVV10", "program": "dft", "energy_above_hull_meV_per_atom": 92, "magnetic_order": "none"}, "notes_on_the_results": {"notes": ["Another defect let the crystal relax to a form that is 10 meV per atom lower, so the crystal may be unstable, though in a metal so small a gain may come from the sampling of k-points.", "Its energy isn't settled. It seems to shift the Fermi level of so small a supercell, which can make its energy far too high. In a supercell of 52 atoms that repeats every 11.0 Å, the calculation gave −0.20 eV for the vacancy on Se1, against trigonal Se (space group P3_121). The vacancy is set against the supercell relaxed without it, which lies 0.04 eV under the undistorted crystal. A lone vacancy's energy in this crystal may be very different, so nothing here counts as a value. A learned potential (PET-OMat) gave DFT its first guess."]}, "run_times": {"this_property": ["The learned potential PET-OMat, relaxations of a supercell with a vacancy (51 atoms, 2 defect positions): 42 s on 16 vCPUs (AMD EPYC).", "r²SCAN+rVV10 relaxation in a fixed cell, 6 runs (3×3×3 k-mesh): from 89 s (52 atoms, 8 steps) to 3.1 min (51 atoms, 9 steps) on 16 vCPUs (Intel Xeon), summing to 15 min.", "r²SCAN+rVV10 single point, 2 runs (13 atoms): 11 s (108 k-points) and 58 s (432 k-points) on 4 vCPUs.", "r²SCAN+rVV10 single point, 4 runs: from 36 s (51 atoms, 3×3×3 k-mesh) to 1.8 min (52 atoms, 108 k-points) on 16 vCPUs (Intel Xeon), summing to 4.9 min.", "Together these used 5.6 vCPU-hours.", "Its runs, timed or not, include those on the perfect crystal, but not any shared ones behind its element's energy."]}}